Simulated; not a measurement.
{"formula": "YPSe3S", "space_group": "P-1", "property": "infrared spectrum", "method": {"name": "r²SCAN+rVV10, from the harmonic vibrations at Γ and the Born charges, with the response to a field in r²SCAN", "program": "dft", "known_error": "In our tests of r²SCAN on 200 measured infrared and Raman lines of 41 crystals, half of the frequencies were within 1.6% and nine in ten within 7%, soft ones worst, but no intensity was compared with a measurement."}, "notes": ["By symmetry, the optical modes are 18Ag, seen in Raman spectra alone; and 15Au, seen in infrared spectra alone.", "Only a few kinds of bond are examined in naming a mode's motion, so it may also stretch others.", "The lines are at their harmonic, transverse frequencies. Stability away from Γ wasn't calculated. Intensities are areas, averaged over directions and for a mole of the formula as it's written. A relative one has the largest as 100, and is null where symmetry forbids the line. Only the main shares of the kinetic energy are given.", "The remaining notes are on the crystal's structure and ground state.", "The gap in r²SCAN+rVV10 is typically 20 to 30% too narrow, by our tests."], "caution": "Some of these results are doubtful; see the notes after them.", "values": {"infrared_active_lines": 15, "strongest_line_cm-1": 516, "its_intensity_km_per_mol": 321, "total_intensity_km_per_mol": 1429, "highest_polar_longitudinal_frequency_cm-1": 533, "lines": [{"frequency_cm-1": 60, "symmetry": "Au", "relative_intensity": 2, "raman_active": false, "kinetic_energy": "Se 78%", "motion": "turns PSe₃S groups"}, {"frequency_cm-1": 73, "symmetry": "Ag", "relative_intensity": null, "raman_active": true, "kinetic_energy": "Se 74%, Y 16%", "motion": "shifts PSe₃S groups"}, {"frequency_cm-1": 76, "symmetry": "Ag", "relative_intensity": null, "raman_active": true, "kinetic_energy": "Se 74%"}, {"frequency_cm-1": 79, "symmetry": "Ag", "relative_intensity": null, "raman_active": true, "kinetic_energy": "Y 48%, Se 46%"}, {"frequency_cm-1": 83, "symmetry": "Au", "relative_intensity": 2, "raman_active": false, "kinetic_energy": "Se 88%", "motion": "turns PSe₃S groups"}, {"frequency_cm-1": 94, "symmetry": "Ag", "relative_intensity": null, "raman_active": true, "kinetic_energy": "Se 77%", "motion": "shifts PSe₃S groups"}, {"frequency_cm-1": 101, "symmetry": "Ag", "relative_intensity": null, "raman_active": true, "kinetic_energy": "Se 51%, Y 45%"}, {"frequency_cm-1": 105, "symmetry": "Ag", "relative_intensity": null, "raman_active": true, "kinetic_energy": "Se 71%"}, {"frequency_cm-1": 113, "symmetry": "Au", "relative_intensity": 5, "raman_active": false, "kinetic_energy": "Se 93%", "motion": "turns PSe₃S groups"}, {"frequency_cm-1": 118, "symmetry": "Ag", "relative_intensity": null, "raman_active": true, "kinetic_energy": "Se 80%", "motion": "turns PSe₃S groups"}, {"frequency_cm-1": 127, "symmetry": "Au", "relative_intensity": 6, "raman_active": false, "kinetic_energy": "Se 61%, Y 23%", "motion": "bends PSe₃S groups"}, {"frequency_cm-1": 140, "symmetry": "Ag", "relative_intensity": null, "raman_active": true, "kinetic_energy": "Se 71%, Y 23%", "motion": "bends PSe₃S groups"}, {"frequency_cm-1": 145, "symmetry": "Au", "relative_intensity": 13, "raman_active": false, "kinetic_energy": "Se 68%, Y 21%", "motion": "bends PSe₃S groups"}, {"frequency_cm-1": 145, "symmetry": "Ag", "relative_intensity": null, "raman_active": true, "kinetic_energy": "Se 62%, Y 32%", "motion": "stretches Y–Se"}, {"frequency_cm-1": 150, "symmetry": "Au", "relative_intensity": 32, "raman_active": false, "kinetic_energy": "Se 43%, Y 42%", "motion": "stretches Y–Se"}, {"frequency_cm-1": 157, "symmetry": "Au", "relative_intensity": 32, "raman_active": false, "kinetic_energy": "Y 52%, Se 29%", "motion": "stretches Y–Se"}, {"frequency_cm-1": 166, "symmetry": "Ag", "relative_intensity": null, "raman_active": true, "kinetic_energy": "Se 53%, Y 43%", "motion": "stretches Y–Se"}, {"frequency_cm-1": 167, "symmetry": "Au", "relative_intensity": 16, "raman_active": false, "kinetic_energy": "Se 61%, Y 19%, S 16%", "motion": "stretches Y–Se"}, {"frequency_cm-1": 172, "symmetry": "Ag", "relative_intensity": null, "raman_active": true, "kinetic_energy": "Se 68%, S 17%", "motion": "bends PSe₃S groups"}, {"frequency_cm-1": 186, "symmetry": "Au", "relative_intensity": 22, "raman_active": false, "kinetic_energy": "Se 72%", "motion": "bends PSe₃S groups"}, {"frequency_cm-1": 186, "symmetry": "Ag", "relative_intensity": null, "raman_active": true, "kinetic_energy": "Se 61%, Y 37%", "motion": "stretches Y–Se"}, {"frequency_cm-1": 227, "symmetry": "Au", "relative_intensity": 37, "raman_active": false, "kinetic_energy": "S 59%, Y 21%, Se 18%", "motion": "bends PSe₃S groups"}, {"frequency_cm-1": 228, "symmetry": "Ag", "relative_intensity": null, "raman_active": true, "kinetic_energy": "S 74%, Se 16%", "motion": "bends PSe₃S groups"}, {"frequency_cm-1": 251, "symmetry": "Ag", "relative_intensity": null, "raman_active": true, "kinetic_energy": "S 76%, Se 16%", "motion": "bends PSe₃S groups"}, {"frequency_cm-1": 252, "symmetry": "Au", "relative_intensity": 21, "raman_active": false, "kinetic_energy": "S 58%, Se 27%", "motion": "bends PSe₃S groups"}, {"frequency_cm-1": 278, "symmetry": "Ag", "relative_intensity": null, "raman_active": true, "kinetic_energy": "Se 45%, S 39%", "motion": "stretches P–Se symmetrically"}, {"frequency_cm-1": 281, "symmetry": "Au", "relative_intensity": 4, "raman_active": false, "kinetic_energy": "Se 44%, S 39%", "motion": "stretches P–Se symmetrically"}, {"frequency_cm-1": 428, "symmetry": "Au", "relative_intensity": 94, "raman_active": false, "kinetic_energy": "P 82%", "motion": "stretches P–Se antisymmetrically"}, {"frequency_cm-1": 431, "symmetry": "Ag", "relative_intensity": null, "raman_active": true, "kinetic_energy": "P 82%, Se 16%", "motion": "stretches P–Se antisymmetrically"}, {"frequency_cm-1": 461, "symmetry": "Ag", "relative_intensity": null, "raman_active": true, "kinetic_energy": "P 76%", "motion": "stretches P–Se antisymmetrically"}, {"frequency_cm-1": 463, "symmetry": "Au", "relative_intensity": 58, "raman_active": false, "kinetic_energy": "P 78%, Se 16%", "motion": "stretches P–Se antisymmetrically"}, {"frequency_cm-1": 516, "symmetry": "Au", "relative_intensity": 100, "raman_active": false, "kinetic_energy": "P 61%, S 36%", "motion": "stretches P–S"}, {"frequency_cm-1": 523, "symmetry": "Ag", "relative_intensity": null, "raman_active": true, "kinetic_energy": "P 63%, S 33%", "motion": "stretches P–S"}]}, "structure": {"cell": {"a": 6.57, "b": 6.746, "c": 7.033, "alpha": 87.66, "beta": 87.79, "gamma": 84.62}, "sites": [["Y", "2i", 0.2059, 0.2075, 0.0619], ["P", "2i", 0.2987, 0.7579, 0.7956], ["Se", "2i", 0.104, 0.5129, 0.7518], ["Se", "2i", 0.3791, 0.7676, 0.1005], ["Se", "2i", 0.4315, 0.2573, 0.3902], ["S", "2i", 0.0945, 0.0055, 0.7461]], "relaxed_in": "r²SCAN+rVV10", "starting_structure": "a calculated one from the Open Quantum Materials Database"}, "ground_state": {"method": "r²SCAN+rVV10", "program": "dft", "energy_above_hull_meV_per_atom": 1, "magnetic_order": "none"}, "notes_on_the_results": {"notes": ["The second strongest line, at 428 cm⁻¹, is 94% as strong as the strongest, so a small error could make them change places.", "The Born charges, as means over directions and each element's atoms, are 3.27 for Y, 2.29 for P, −1.33 for Se and −1.57 for S. A line's dipole needn't follow from the mean Born charges, since their principal values run from 2.10 to 4.31 for Y, from 1.25 to 3.27 for P, from −2.07 to −0.44 for Se and from −2.14 to −0.86 for S."]}, "run_times": {"this_property": ["r²SCAN+rVV10 finite-difference Γ-point phonons with their ground state (12 atoms, 48 k-points): 3.1 min on 16 vCPUs (AMD EPYC).", "r²SCAN DFPT permittivity and Born charges with their ground state (12 atoms, 48 k-points, further k-points of its own for the field's response): 46 s on 16 vCPUs (AMD EPYC).", "Together these used 62 vCPU-minutes."]}}